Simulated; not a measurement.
{"formula": "Sr4AlNbO8", "space_group": "P2_1/c", "property": "point defect", "of": {"defect": "Pr on Sr's site", "site": ["Sr", "4e", 0.2115, 0.2205, 0.5463]}, "method": {"name": "r²SCAN supercell at one k-point, searched from several starting structures in PBEsol, corrected for its size, and set against HSE06's band edges, with the 4f electrons of Pr held in the core, as many as Pr³⁺ has", "program": "VASP 6.6.1, with our DFT code for the band edges and the permittivity, and pydefect 0.10.1 for the correction", "known_error": "This sort of defect wasn't checked systematically, but donors' levels deeper than 0.1 eV were 0.4 eV from measured ones on average, and anion vacancies' 0.6 eV; any level at which the 4f shell of Pr gains or loses an electron is missing, and so is any charge that needs one; formation energies were 0.5 eV off for Schottky and Frenkel pairs, nearly all in halides, and a like calculation of neutral oxygen vacancies was 0.8 eV off."}, "notes": ["Only the nearest neighbours are listed, so longer bonds may be left out. In such a compound of Nb, HSE06's gap may be too wide as well as too narrow, and the levels' depths err with it. The edges' error also passes into the formation energies of charged states, and of those with a shallow or localised carrier.", "The remaining notes are on the crystal's structure and ground state.", "In a wide-gap oxide of Ti, V, Nb, Ta, Mo or W, the gap in r²SCAN is typically 0 to 15% below the measured edge of absorption, by our tests."], "caution": "Some of these results are doubtful; see the notes after them.", "values": {"host_band_gap_eV": 4.61, "stable_charges": [1, 0], "further_charges_may_be_stable": true, "transition_levels": [{"charges": "+1/0", "above_valence_band_eV": null, "below_conduction_band_eV": null}], "formation_energy_with_fermi_level_at_valence_band_top_eV": {"+1": -3.8, "0": null}, "formation_energy_with_fermi_level_in_mid_gap_eV": -1.49, "growth_for_these_energies": {"favours_the_defect": "most", "chemical_potentials_from_elements_at_0_K_eV": {"Pr": -1.65, "Sr": -1.14}, "in_equilibrium_with": ["elemental Nb", "solid SrO from the Materials Project", "solid Sr₂AlNbO₆ from the Materials Project", "solid Pr₂O₃ from the Materials Project", "solid SrPrAlO₄ from the Materials Project"]}, "unpaired_electrons_outside_4f_shells": {"+1": 0, "0": 1}}, "structure": {"cell": {"a": 7.175, "b": 5.821, "c": 19.715, "beta": 97.55}, "sites": [["Sr", "4e", 0.0019, 0.2499, 0.3651], ["Sr", "4e", 0.2115, 0.2205, 0.5463], ["Sr", "4e", 0.3611, 0.7162, 0.7906], ["Sr", "4e", 0.4738, 0.7516, 0.0966], ["Al", "4e", 0.2321, 0.7163, 0.4428], ["Nb", "4e", 0.1609, 0.2406, 0.7111], ["O", "4e", 0.0026, 0.5108, 0.7442], ["O", "4e", 0.049, 0.7099, 0.8747], ["O", "4e", 0.1604, 0.699, 0.0219], ["O", "4e", 0.2526, 0.0844, 0.9431], ["O", "4e", 0.2885, 0.0333, 0.1617], ["O", "4e", 0.2964, 0.5097, 0.1786], ["O", "4e", 0.3212, 0.2239, 0.2948], ["O", "4e", 0.439, 0.6589, 0.9216]], "relaxed_in": "r²SCAN", "starting_structure": "a calculated one from the Materials Project"}, "ground_state": {"method": "r²SCAN", "program": "our DFT code", "energy_above_hull_meV_per_atom": 5, "magnetic_order": "none"}, "notes_on_the_results": {"notes": ["Charges from +1 to −1 were calculated, in a supercell of 112 atoms whose images lie 9.2 Å apart. There, at one mean-value k-point, away from Γ, VASP relaxed twelve defect structures with PBEsol, and then, with r²SCAN, the best at each charge that the defect held. A relaxation stops, often at its first step in the second functional, once it is predicted to gain under 4 meV more in the first or 8 meV in the second, and that gain is counted. One that runs out of steps may have up to 50 meV left. The size correction (after Kumagai and Oba) uses a static permittivity of 16 to 43 by axis. Of three sites it is on the one that is lowest at a charge of +1, by 0.15 and 0.55 eV in PBEsol. Its other charges were started only there, and on another site its levels may differ. Of the four sites that Sr has, only three were calculated.", "Aligned by the mean electrostatic potential, HSE06's valence-band top lies 0.76 eV below r²SCAN's, and its conduction-band bottom 0.30 eV above r²SCAN's, whose gap is 3.54 eV with the supercell's settings. Unless it is said below, a deep level stays put while those edges move, so its depth changes by that edge's shift.", "It isn't known whether the defect can turn negative.", "At a charge of +1, it has 6 O at 2.31 to 2.78 Å, where Sr had 6 O at 2.38 to 2.83 Å. At a charge of 0 the defect has the localised electron. 37% of its orbital is on one Nb, with 45% in all on three more Nb, up to 5.8 Å away. The first Nb's 6 bonds to O, of 1.90 to 2.17 Å, change by between −0.01 and +0.05 Å.", "The competing phases have Pr only as trivalent, so a real phase with another valence could raise the defect's least cost. These energies put the crystal 5 meV per atom above its competing phases of other formulas, which is within the functional's error, so it is taken as level with them, which narrows the chemical potentials' range or fixes them.", "The following capture's numbers are only for information, and aren't settled, since the energy of one of its two charges isn't. At a charge of 0 the defect can capture a hole from the valence-band top, which frees 3.88 eV. The atoms then move, by 2.1 amu^½ Å in mass-weighted distance, and give 0.67 eV to phonons, so the emission peaks at 3.21 eV. Of that relaxation, 0.25 eV is the correction for the cell's size, mostly for the ions' polarisation beyond it. The motion and its forces are only those within the cell. By the forces that set off that motion, the phonons' mean energy is 71 meV, and so the Huang–Rhys factor is 9.4. That makes the band 0.52 eV wide at half its height in the cold, and 0.55 eV at 300 K. The two states' parabolas cross 3.8 eV up, which is the classical barrier to capture without light. Any error in HSE06's gap passes into these energies.", "The 4f electrons of Pr are held in the core, so any band edge, level or trapping that they would bring is left out. At a charge of −1 the extra electrons spread widely from each of the search's usual starting structures that settled in PBEsol, whose conduction band lies too low. So four distorted starting structures were relaxed again at a k-point where that band lies 0.32 eV higher. None gave a settled structure with those electrons localised in the gap. A DX centre isn't ruled out.", "At a charge of 0 the electron is loosely trapped. In our tests such ones came out up to 1.1 eV deeper than in HSE06, so that charge's energy and levels aren't settled.", "These numbers aren't settled, and are only for information. With the Fermi level at the valence-band top, the formation energy came out at 0.09 eV at a charge of 0. A localised carrier's energy is from an orbital of the distorted cell without it, and moves with its band edge from r²SCAN to HSE06. Counted from the valence-band top, the runs put the level (+1/0) at 3.88 eV.", "O₂ is taken as no richer than at 1000 K and 1 bar, and all else is at 0 K. With the Fermi level less than 3.80 eV above the valence-band top its energy is below zero, so it would form until it had pushed the Fermi level back."]}, "run_times": {"this_property": ["Our DFT code, r²SCAN single point (56 atoms, 12 k-points): 9 s on 16 vCPUs (AMD EPYC).", "Our DFT code, HSE06 single point with band energies (56 atoms, 8 k-points, bands at 1 k-point): 3.5 min on 32 vCPUs (Intel Xeon).", "Our DFT code, r²SCAN single point with band energies (56 atoms, 24 k-points, bands at 4 k-points): 17 s on 16 vCPUs (AMD EPYC).", "Our DFT code, r²SCAN DFPT Γ-point phonons, permittivity and Born charges with their ground state (56 atoms, 12 k-points, further k-points of its own for the field's response): 4.1 min on 16 vCPUs (AMD EPYC).", "pydefect, finite-size charge corrections, 15 runs: 2 to 3 s each on 4 vCPUs (Intel Xeon), summing to 38 s.", "Its runs, timed or not, include those on the perfect crystal, and any on an element, but not those behind its hull of competing phases."]}}